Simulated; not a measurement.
{"formula": "KLiPO3F·H2O", "space_group": "P2_1/c", "property": "band gap under pressure", "method": {"name": "r²SCAN, from cells of slightly less and more volume with the shape and atoms relaxed, at 0 K", "program": "dft", "known_error": "In our tests of r²SCAN on nine mostly stiff crystals without moments, the gap's dE/d ln V was on average 1.0 eV from the measured one and its dE/dP 7 meV per GPa, though a soft crystal's error per GPa can be many times that."}, "notes": ["The remaining notes are on the crystal's structure and ground state.", "The gap in r²SCAN is typically 20 to 30% too narrow, by our tests."], "values": {"gap_slope_with_pressure_meV_per_GPa": 140, "gap_slope_with_log_volume_eV": -4.69, "least_direct_gap_slope_with_log_volume_eV": -4.76, "hydrostatic_bulk_modulus_GPa": 33.4}, "structure": {"cell": {"a": 5.392, "b": 7.406, "c": 12.427, "beta": 108.9}, "sites": [["K", "4e", 0.1637, 0.2232, 0.3436], ["Li", "4e", 0.3193, 0.0406, 0.6371], ["H", "4e", 0.3607, 0.5945, 0.6586], ["H", "4e", 0.456, 0.1038, 0.1581], ["P", "4e", 0.2418, 0.727, 0.9492], ["O", "4e", 0.019, 0.6245, 0.8671], ["O", "4e", 0.2694, 0.704, 0.0739], ["O", "4e", 0.4452, 0.005, 0.209], ["O", "4e", 0.5008, 0.7118, 0.9265], ["F", "4e", 0.1633, 0.5647, 0.4241]], "relaxed_in": "r²SCAN", "starting_structure": "a calculated one from the Materials Project"}, "ground_state": {"method": "r²SCAN", "program": "dft", "energy_above_hull_meV_per_atom": 36, "band_gap_eV": 5.83, "magnetic_order": "none"}, "notes_on_the_results": {"notes": ["With 2% less and more volume (steps of 0.02 in ln V), and the shape and atoms relaxed, the pressure changes by +0.71 and −0.62 GPa, which is a bulk modulus of 33.4 GPa. Each 1% of volume changes a by 0.36%, b by 0.37% and c by 0.32%, and the angles too.", "The r²SCAN gap changes by +95 meV when squeezed and by −93 meV when stretched, so dE/d ln V is −4.69 eV and dE/dP is 140.4 meV per GPa.", "The least direct gap changes by +97 meV when squeezed and by −94 meV when stretched, so its dE/d ln V is −4.76 eV and its dE/dP is 142.6 meV per GPa."]}, "run_times": {"this_property": ["r²SCAN relaxation in a fixed cell, 9 runs (40 atoms, 105 k-points): from 20 s (2 steps) to 45 s (6 steps) on 16 vCPUs (AMD EPYC), summing to 4.8 min.", "r²SCAN single point with band energies, 3 runs (40 atoms, 24 k-points, bands at 29 k-points): 10 to 13 s each on 16 vCPUs (AMD EPYC), summing to 34 s.", "Together these used 87 vCPU-minutes."]}}